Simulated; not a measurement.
{"formula": "SrCa2ZnO4", "space_group": "Cmcm", "property": "effective masses", "method": {"name": "r²SCAN without spin–orbit coupling or phonons, as the bare bands' conductivity masses, averaged over each edge's carriers at 300 K", "program": "The DFT code and BoltzTraP2 26.3.1", "known_error": "In our tests against HSE06 with spin–orbit coupling, r²SCAN's mean masses were 8% off for the electrons of 12 semiconductors and 13% off for the holes of nine, which were mostly too light."}, "notes": ["A carrier's mass is the harmonic mean over directions.", "The distance to the next band is the least at one k-point, among the states within 0.1 eV of the edge.", "The remaining notes are on the crystal's structure and ground state.", "The gap in r²SCAN is typically 20 to 30% too narrow, by our tests."], "structure": {"cell": {"a": 3.381, "b": 11.418, "c": 11.669}, "sites": [["Sr", "4c", 0, 0.1123, 0.25], ["Ca", "8f", 0, 0.3701, 0.0433], ["Zn", "4c", 0, 0.8446, 0.25], ["O", "4a", 0, 0, 0], ["O", "4c", 0, 0.4393, 0.25], ["O", "8f", 0, 0.2638, 0.6225]], "relaxed_in": "r²SCAN", "starting_structure": "a calculated one from the Alexandria database"}, "values": {"electron_mass_mₑ": 0.43, "electron_masses_by_direction_mₑ": {"along a": 0.4, "along c": 0.41, "along b": 0.5}, "electron_density_of_states_mass_mₑ": 0.42, "effective_density_of_conduction_states_at_300_K_per_cm3": 6.9e+18, "conduction_bottom_at": "Γ", "distance_to_the_next_conduction_band_eV": 0.9, "hole_mass_mₑ": 2.6, "hole_masses_by_direction_mₑ": {"along c": 1.5, "along a": 3.0, "along b": 6.2}, "hole_density_of_states_mass_mₑ": 3.5, "effective_density_of_valence_states_at_300_K_per_cm3": 1.7e+20, "valence_top_at": "Γ", "distance_to_the_next_valence_band_eV": 0.0}, "ground_state": {"method": "r²SCAN", "program": "dft", "energy_above_hull_meV_per_atom": 38, "magnetic_order": "none"}, "run_times": {"this_property": ["r²SCAN single point with band energies, 2 runs (16 atoms, 48 k-points): 24 s (bands at 31 k-points) and 31 s (bands at 54 k-points) on 4 vCPUs (AMD EPYC).", "r²SCAN single point with band energies, 4 runs (16 atoms, 48 k-points): from 11 s (bands at 235 k-points) to 15 s (bands at 177 k-points) on 16 vCPUs (AMD EPYC), summing to 50 s.", "BoltzTraP2, band interpolation and Boltzmann transport (16 atoms, 8 bands, 477 irreducible k-points): 17 s on 4 vCPUs (AMD EPYC).", "Together these used 18 vCPU-minutes."]}}